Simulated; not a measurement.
{"formula": "Zn3P2", "space_group": "Ia-3", "property": "orbital make-up of the electronic states", "method": {"name": "r²SCAN, with Löwdin's projections of the states", "program": "our DFT code", "known_error": "In our tests on 61 crystals, our DFT code and VASP agreed within 0.05 eV on a centre and 1 point on a share nine times in ten, but another choice of orbitals often changes a share by 10 to 60% of itself, and typically moves a centre by 0.1 eV, or by 0.3 for an early metal's d and 0.7 for a metal's p."}, "notes": ["Our DFT code projects the states on free atoms' orbitals, made orthogonal by Löwdin's method, and our own script averages over energy, so counts and shares are approximate.", "A shell's centre is the mean energy of the middle 80% of its filled states, over all its element's atoms, and its marks are the means around their 10% and 90% points. Its count includes its share of the bonds, so a formally empty shell has one too.", "In our tests against measurement (in arXiv:1505.05245 and arXiv:2007.11150), r²SCAN put the d states of Zn and Cd 1.6 to 3.2 eV too high.", "Energies are from the valence-band top, and states are counted down to −17 eV. A shell may have gaps between its marks, so its centre is a mean and needn't be a level. Weight in a distant band can pull a mark far out, and the centre too.", "The shares of the highest filled and the lowest empty state are means over any states that are degenerate with them. Those within 0.3 eV can differ, since a flatter band nearby can outweigh that state.", "The remaining notes are on the crystal's structure and ground state.", "A real form can lie above another if it is made at high pressure or temperature. DFT can also misrank two forms, as r²SCAN puts rutile above anatase, and hcp Co above bcc."], "caution": "Some of these results are doubtful; see the notes after them.", "structure": {"cell": {"a": 11.344}, "sites": [["Zn", "48e", 0.1089, 0.1442, 0.6186], ["P", "8a", 0, 0, 0], ["P", "24d", 0.2591, 0, 0.25]], "relaxed_in": "r²SCAN", "starting_structure": "a calculated one from the Alexandria database"}, "values": {"filled_shells": {"Zn 3d": {"electrons_per_atom": 10.0, "centre_eV": -7.49, "lower_mark_eV": -7.9, "upper_mark_eV": -6.9}, "P 3p": {"electrons_per_atom": 4.8, "centre_eV": -3.23, "lower_mark_eV": -6.9, "upper_mark_eV": -1.0}}, "shares_within_0.3_eV_of_the_valence_band_top_percent": {"P 3p": 89, "Zn 3d": 7, "the rest": 4}, "shares_within_0.3_eV_of_the_conduction_band_bottom_percent": {"P 3p": 16, "Zn 3d": 1, "the rest": 83}, "shares_of_the_highest_filled_state_percent": {"P 3p": 91, "Zn 3d": 7, "the rest": 2}, "shares_of_the_lowest_empty_state_percent": {"P 3p": 17, "Zn 3d": 1, "the rest": 82}}, "ground_state": {"method": "r²SCAN", "program": "our DFT code", "energy_above_hull_meV_per_atom": 26, "magnetic_order": "none"}, "notes_on_the_results": {"notes": ["The rest of the states lies in shells that aren't named, such as most elements' outer s, or in no orbital, as between the atoms. At the conduction-band bottom it is so large that the named shells are a poor description. Most metals' empty p shells aren't projected on, so their neighbours' counts and shares take in part of that weight.", "The remaining notes are on the crystal's structure and ground state.", "The crystal lies 26 meV per atom above another structure of this formula, a measured one (COD 1539991) in space group P4_2/nmc.", "At its size, the gap in r²SCAN is typically 20 to 40% too narrow, by our tests, and can be under half the real one."]}, "run_times": {"this_property": ["Our DFT code, r²SCAN single point with density of states (40 atoms, 4×4×4 k-mesh, 7×7×7 k-mesh for the density of states): 84 s on 16 vCPUs (Intel Xeon)."]}}